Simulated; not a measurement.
{"formula": "ZnIn3", "space_group": "R-3m", "property": "relaxed structure and formation energy", "method": {"name": "r²SCAN", "program": "dft", "known_error": "On alloys and other crystals with few anions or none in our tests, it missed measured formation enthalpies by 0.05 eV per atom and volumes by 1.5% on average. Its competing phases and elements may have used any of our builds. Put on one zero, their energies agreed within 0.13 meV per atom in nine of ten, but about one magnetic run in fifty ended in another state."}, "notes": ["The hull is built from a list of measured and predicted phases of these elements, in the same method. Most of those were relaxed by a learned potential and then loosely by DFT, which in a few left the potential's cell as it was.", "The states at the Fermi level are averaged over about 0.1 eV.", "A label such as In1 counts that element's sites, in the structure's order.", "The formation energy is relative to hcp Zn and tetragonal In."], "caution": "Some of these results are doubtful; see the notes after them.", "structure": {"cell": {"a": 3.587, "c": 25.679}, "sites": [["Zn", "3a", 0, 0, 0], ["In", "3b", 0, 0, 0.5], ["In", "6c", 0, 0, 0.2581]], "relaxed_in": "r²SCAN", "before_relaxation": {"source": "a calculated one from the Alexandria database", "space_group": "R-3m", "cell": {"a": 3.464, "c": 28.378}, "sites": [["Zn", "3a", 0, 0, 0], ["In", "3b", 0, 0, 0.5], ["In", "6c", 0, 0, 0.258]]}}, "values": {"formation_energy_eV_per_atom": 0.051, "energy_above_hull_meV_per_atom": 60, "cohesive_energy_eV_per_atom": 2.12, "band_gap_eV": 0.0, "states_at_fermi_level_per_eV_per_atom": 0.37, "unenhanced_sommerfeld_coefficient_mJ_per_K2_per_mol_of_atoms": 0.87, "density_g_per_cm3": 7.14, "volume_Å3_per_atom": 23.84, "magnetic_order": "none", "dimensions_of_bonding": 3, "is_polar": false, "nearest_neighbours_Å": {"Zn–In": 2.83, "In–In": 3.13}, "neighbours": {"Zn": "6 In at 2.83 Å [octahedron, angles 79 to 101°]", "In1": "12 In (6 at 3.13 and 6 at 3.59 Å) [cuboctahedron]", "In2": "3 Zn at 2.83 Å and 9 In (3 at 3.13 and 6 at 3.59 Å) [distorted cuboctahedron]"}, "shortest_distances_of_other_pairs_Å": {"Zn–Zn": 3.59}, "lowest_mixture_of_other_formulas": [{"formula": "ZnIn2", "space_group": "Fm-3m", "share_of_atoms": 0.75, "formation_energy_eV_per_atom": -0.011, "structure_is_from": "Alexandria"}, {"formula": "In", "share_of_atoms": 0.25}], "energy_above_that_mixture_meV_per_atom": 60}, "notes_on_the_results": {"notes": ["DFT reaches this structure both by itself and after a learned potential has taken the relaxation's first steps. No distortion of lower symmetry was looked for, except any that an order of spins or orbitals brings, so the crystal may be unstable against one.", "Another structure of this formula, one built by analogy in space group Imm2, lies 44 meV per atom above the crystal.", "Not all of this formula's structures in our list were calculated, and another may lie nearer to the crystal in energy than the one that is 44 meV per atom higher.", "No moments survive from a start with parallel spins."]}, "run_times": {"relaxation_and_ground_state": ["The learned potential PET-MAD, first guess at the structure, which DFT may not use (4 atoms): 9 s on 4 vCPUs (AMD EPYC).", "r²SCAN single point, 4 runs (4 atoms): from 3 s (100 k-points, spin-polarised) to 9 s (432 k-points, spin-polarised, light settings) on 4 vCPUs (AMD EPYC), summing to 24 s.", "r²SCAN relaxation, 4 runs (4 atoms): from 7 s (169 k-points, 4 steps) to 17 s (512 k-points, 9 steps) on 4 vCPUs (AMD EPYC), summing to 50 s.", "r²SCAN relaxation (4 atoms, 2,700 k-points, 6 steps): 14 s on 16 vCPUs (AMD EPYC).", "r²SCAN single point with band energies (4 atoms, 578 k-points, bands at 267 k-points): 13 s on 4 vCPUs (AMD EPYC).", "Together these used 10 vCPU-minutes."]}}